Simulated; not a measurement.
{"title": "Dissociative adsorption, on bare monoclinic HfO₂(-111): SiMe₃(NHSiMe₃) dissociates at its bond to NHSiMe₃", "sort": "dissociative adsorption", "process": "Steps of this sort occur in chemical vapour and atomic layer deposition. These molecules and this surface are one of many combinations that were calculated for comparison, and need not be a working process.", "equation": "SiMe₃(NHSiMe₃) → SiMe₃* + NHSiMe₃*", "notation": "A star marks what is bound to the surface. Me is methyl and NHSiMe₃ is trimethylsilylamido.", "surface": "bare monoclinic HfO₂(-111)", "molecules": ["SiMe₃(NHSiMe₃), hexamethyldisilazane (HMDS)"], "series": [{"series": "on several surfaces: SiMe₃(NHSiMe₃) dissociates at its bond to NHSiMe₃", "what_changes": "the surface", "here": "bare monoclinic HfO₂(-111)"}, {"series": "on bare monoclinic HfO₂(-111): SiMe₃L dissociates at its bond to L", "what_changes": "the ligand L", "here": "NHSiMe₃"}], "method": {"slab": "The slab was cut from the bulk crystal, with 3 trilayers, of which the lowest is held. Its back is bare and relaxed. The cell has r²SCAN+rVV10's own lattice constants. For this record DFT relaxed all but the 36 held atoms of the slab's 108 (Hf₃₆O₇₂), in a periodic cell of 11.87 by 12.09 Å at 114° (1.31 nm²) that is 27.5 Å high. Any DFT that went into making the slab beforehand, as for its lattice constants, was done in our DFT code, another plane-wave PAW code.", "dft": "Plane-wave PAW DFT in VASP 6.6.1, with a cutoff of 500 eV, the Γ point alone, Gaussian smearing of 0.01 eV and a dipole correction. Each gas is one molecule in a box, at the same cutoff. The PAW datasets are VASP's C_GW_new, H_GW, Hf_sv_GW, N_GW_new, O_GW_new and Si, whose projectors are applied in real space on slabs. Structures were converged on r²SCAN+rVV10's own forces, to 0.03 eV/Å unless a doubt says otherwise, by our optimiser, in which a learned potential only chooses the next point. Each energy is then a single point from a fresh start, with its total moment held at a whole number. Where a closed shell on a slab had orbitals that polarise easily, or a narrow gap, a start with opposed moments was tried too, and a triplet if that won, if the gap was narrow or, in r²SCAN+rVV10, if one atom had filled and empty levels close together. A molecule with a small gap was tried at other total moments. Other methods began from r²SCAN+rVV10's moments, and on a slab kept an open shell's total. The lowest state is given, and that search can miss a lower one. The values in HSE06-D3(BJ), rev-vdW-DF2 and RPBE are such single points on r²SCAN+rVV10's structures, and not those methods' own minima or saddles. RPBE has no dispersion term, so can put a state that dispersion binds, as it does a large adsorbed molecule, far too high. Short launches in RPBE start each run, seed its spins, and print the charges of r²SCAN+rVV10's orbitals, which they then hold still. Their energies and forces, of which VASP can warn, aren't used.", "search": "Paths were searched with the potential PET-MAD (PET-MAD-S 1.6, learned from r²SCAN without spin), with D3(BJ) added. From 8 choices of reacting atoms it relaxed 275 poses with the bonds half made, tried to climb from 36 of them to saddles, and drove the bonds from 20 other starts, and found 18 paths, repeats included. The choices were of these sorts: with the molecule's Si brought to an O atom bonded to two Hf, and its N to a Hf atom bonded to six O, across the bond between those; with the molecule's Si brought to an O atom bonded to two Hf, and its N to a Hf atom bonded to six O; with the molecule's Si brought to an O atom bonded to three Hf, and its N to a Hf atom bonded to six O, across the bond between those; with the molecule's Si brought to an O atom bonded to three Hf, and its N to a Hf atom bonded to six O; with the molecule's Si brought to an O atom bonded to four Hf, and its N to a Hf atom bonded to six O; with the molecule's Si brought to an O atom bonded to four Hf, and its N to a Hf atom bonded to six O, across the bond between those. A second learned potential made 190 further searches for saddles and relaxed 200 poses of the adsorbed gas. The path that is given began as the second potential's proposal. 5 of the lowest paths were then tried in DFT. The record gives one that runs downhill from the gas if there is one, and otherwise the lowest, preferring those without side reactions. Each saddle has a negative curvature in DFT, and was followed down on both sides. A lower path, or another reaction altogether, may exist. Any barrier between the gas and the path's start wasn't searched for in DFT.", "zero_point_terms": "They are harmonic, from the vibrations of 15 atoms at and around the reacting bonds, with all the others held. Each is for r²SCAN+rVV10's own states, and needn't suit a method whose value is between others. None is given for a value whose free molecule isn't wholly among those atoms. DFT's are from central differences of 0.03 Å, which soften the turning of an X–H, so that a free H₂'s or HF's reads up to about 200i cm⁻¹. "}, "known_errors": ["This sort of step missed our check against measurements. Against 2 measured activation energies of water's and methanol's sticking on Si(001), with zero-point terms added, r²SCAN+rVV10 was off by 0.45 eV on average (123% of their mean size), and too low in each. On the same structures the error was 0.27 eV (74%) in HSE06-D3(BJ), 0.33 eV (92%) in rev-vdW-DF2, 0.15 eV (40%) in RPBE. An apparent activation energy of sticking is only a rough measure of the saddle's energy from the gas. No precursor was checked. These checks, and any counts of repeated searches, are from calculations in our DFT code, another code. On our DFT code's structures for 81 cases, VASP's barriers and energies differed from that code's by a mean 0.016 eV in r²SCAN+rVV10 (1.4% of their mean size), by 0.009 eV or less in HSE06-D3(BJ) and RPBE (under 1%), and by 0.031 eV in rev-vdW-DF2 (3%). In the 38 quickest of 64 cases that were repeated whole, r²SCAN+rVV10's values differed by a median 0.013 eV (1%). But three of those searches ended with another path or site, and had values up to fourfold, or 1.5 eV, apart.", "In 97 random steps of this kind, searched with one potential, a second search with twice the tries found a path more than 0.1 eV lower, or one with no barrier, in 16, where barriers averaged 0.9 eV. Three slower ones hadn't ended, and neither search can find a mechanism that wasn't among its routes.", "In our DFT code, a finer k-mesh moved barriers and reaction energies by under 0.01 eV on average (under 1%), and by 0.17 eV at most.", "Energies are electronic ones, extrapolated to no smearing, with no zero-point, thermal or entropy terms and no spin–orbit coupling. They hold for this slab and coverage, and the slab's size wasn't varied for this case."], "reacting_bonds": {"site_and_mechanism": "with the molecule's Si brought to an O atom bonded to two Hf, and its N to a Hf atom bonded to six O, across the bond between those", "bonds_to_form": ["Si109–O107", "N126–Hf97"], "bonds_to_break": ["Si109–N126"], "bonds_free_to_break_or_stay": ["O107–Hf97"]}, "outcome": "One saddle was found on the path.", "values": [{"quantity": "barrier", "definition": "The energy of the saddle less that of the adsorbed complex. The path itself starts 0.08 eV above the latter, and no barrier between those two was calculated.", "eV": {"r²SCAN+rVV10": 0.45, "HSE06-D3(BJ)": 0.41, "rev-vdW-DF2": 0.5, "RPBE": 0.79}}, {"quantity": "saddle's energy from the gas", "definition": "The energy of the saddle less that of the reactants apart. It's negative where the saddle lies below the gas's level.", "eV": {"r²SCAN+rVV10": -1.1, "HSE06-D3(BJ)": -1.32, "rev-vdW-DF2": -0.74, "RPBE": 1.71}, "agreement": "The slab's 3 methods with dispersion agree on the sign, and span 0.58 eV, or 53% of r²SCAN+rVV10's value. RPBE, without dispersion, has the opposite sign to r²SCAN+rVV10."}, {"quantity": "reverse barrier", "definition": "The energy of the saddle less that of the path's end.", "eV": {"r²SCAN+rVV10": 1.19, "HSE06-D3(BJ)": 1.21, "rev-vdW-DF2": 1.19, "RPBE": 1.46}}, {"quantity": "largest rise", "definition": "Each method's own largest rise from one state to a later one, between the reactants and the products, among the states that it calculated. In r²SCAN+rVV10 it's from the adsorbed complex to the saddle.", "eV": {"r²SCAN+rVV10": 0.45, "HSE06-D3(BJ)": 0.41, "rev-vdW-DF2": 0.5, "RPBE": 1.71}}, {"quantity": "adsorption energy", "definition": "The energy of the adsorbed complex less that of the reactants apart. It's negative where the gas binds, before it reacts. Only places near the reacting sites were searched.", "eV": {"r²SCAN+rVV10": -1.55, "HSE06-D3(BJ)": -1.73, "rev-vdW-DF2": -1.24, "RPBE": 0.92}, "agreement": "The slab's 3 methods with dispersion agree on the sign, and span 0.49 eV, or 32% of r²SCAN+rVV10's value. RPBE, without dispersion, has the opposite sign to r²SCAN+rVV10."}, {"quantity": "reaction energy", "definition": "The energy of the path's end less that of the reactants apart. It's negative where the step releases energy. The product is the minimum in which this path ends, and may not be the lowest.", "eV": {"r²SCAN+rVV10": -2.29, "HSE06-D3(BJ)": -2.53, "rev-vdW-DF2": -1.93, "RPBE": 0.24}, "agreement": "The slab's 3 methods with dispersion agree on the sign, and span 0.60 eV, or 26% of r²SCAN+rVV10's value. RPBE, without dispersion, has the opposite sign to r²SCAN+rVV10."}], "notes": ["A separate search over sites and conformers found no product of this equation alone that lies more than 0.05 eV below this path's.", "No rate is given, since the barrier or the vibrations that were calculated don't support one.", "HSE06-D3(BJ)'s exact exchange is on VASP's coarser grid (PRECFOCK = Fast). "], "states": {"about": "All of these are r²SCAN+rVV10's, unless a key names another method. An atom's number is its place in the cell, and a bonded neighbour is any atom within about 1.3 times the sum of the covalent radii, which at a saddle can be a mere contact. Energies count from the surface before the step, with any arriving gas far away. An imaginary wavenumber is from DFT's curvature along a direction that the optimiser's model gave, so its size is roughly a lower limit. Stiff vibrations are the harmonic ones above 1300 cm⁻¹, of the atoms around the reacting bonds alone. A slab's gap and edges are those of the whole thin slab at its k-points, surface states and underside included, so they aren't the material's own. Where a molecule has no bound empty level, its LUMO is a state of its box. The dipole is the whole cell's, and is positive where its positive end is on top. Bader's charges are from VASP's smooth valence density, in basins that critic2 found, and in tests lay up to 0.23 e from those of our DFT code (about 6% of Si's, and 10% of H's). ", "in_order": [{"state": "the surface before the step", "is": "a minimum", "lengths_Å": {"O107–Hf97": 1.97}, "bonded_neighbours_Å": {"Hf97": "O107 1.97, O73 1.99, O94 2.11, O76 2.24, O103 2.25, O100 2.25", "O107": "Hf97 1.97, Hf83 1.97"}, "bader_charges_e": {"Hf97": 2.62, "O107": -1.21}, "gap_eV": {"r²SCAN+rVV10": 4.52, "HSE06-D3(BJ)": 5.62}, "band_edges_from_the_vacuum_eV": {"r²SCAN+rVV10": {"highest_filled": -6.86, "lowest_empty": -2.34}, "HSE06-D3(BJ)": {"highest_filled": -7.55, "lowest_empty": -1.94}}, "dipole_e_Å": -0.01}, {"state": "the arriving gas", "is": "a molecule of Si₂C₆H₁₉N", "lengths_Å": {"Si109–N126": 1.73}, "stiff_vibrations_per_cm": [3549], "bonded_neighbours_Å": {"Si109": "N126 1.73, C114 1.87, C118 1.87, C110 1.87", "N126": "H136 1.01, Si123 1.73, Si109 1.73"}, "bader_charges_e": {"Si109": 2.87, "N126": -2.0}, "homo_lumo_gap_eV": {"r²SCAN+rVV10": 5.45, "HSE06-D3(BJ)": 5.77}}, {"state": "the adsorbed complex", "is": "a minimum off the path, the lowest that was found with the gas whole, which may lie at another site", "energy_eV": -1.55, "lengths_Å": {"Si109–N126": 1.79, "N126–Hf93": 2.5, "H127–Hf90": 2.46}, "stiff_vibrations_per_cm": [3261], "bonded_neighbours_Å": {"Hf90": "O95 2.07, O69 2.09, O76 2.11, O100 2.11, O81 2.12, O85 2.12", "Hf93": "O72 2.09, O105 2.09, O86 2.11, O96 2.14, O100 2.22, O81 2.23, N126 2.50", "Si109": "N126 1.79, C118 1.87, C114 1.87, C110 1.87", "N126": "H136 1.03, Si109 1.79, Si123 1.80, Hf93 2.50", "H127": "C122 1.10"}, "bader_charges_e": {"Hf90": 2.62, "Hf93": 2.65, "Si109": 2.85, "N126": -1.99, "H127": -0.06, "sum over the atoms from the gas": 0.09}, "gap_eV": {"r²SCAN+rVV10": 4.53, "HSE06-D3(BJ)": 5.6}, "dipole_e_Å": 0.71, "other_bonds_since_the_reactants": "Hf93–N126 formed"}, {"state": "the path's start", "is": "a minimum", "energy_eV": -1.47, "lengths_Å": {"Si109–O107": 3.09, "N126–Hf97": 2.48, "Si109–N126": 1.8, "O107–Hf97": 1.99}}, {"state": "the saddle", "is": "a saddle", "energy_eV": -1.1, "lengths_Å": {"Si109–O107": 1.82, "N126–Hf97": 2.22, "Si109–N126": 2.04, "O107–Hf97": 2.16}, "angles_deg": {"N126–Si109–O107": 79, "Hf97–O107–Si109": 104, "Si109–N126–Hf97": 95, "O107–Hf97–N126": 68}, "stiff_vibrations_per_cm": [3432], "bonded_neighbours_Å": {"Hf97": "O73 2.09, O94 2.11, O107 2.16, O76 2.18, O103 2.21, O100 2.23, N126 2.22", "O107": "Si109 1.82, Hf83 2.06, Hf97 2.16", "Si109": "O107 1.82, C110 1.88, C114 1.92, C118 1.94, N126 2.04", "N126": "H136 1.02, Si123 1.76, Si109 2.04, Hf97 2.22"}, "bader_charges_e": {"Hf97": 2.65, "O107": -1.42, "Si109": 2.89, "N126": -1.85, "sum over the atoms from the gas": 0.15}, "gap_eV": {"r²SCAN+rVV10": 3.63, "HSE06-D3(BJ)": 4.57}, "dipole_e_Å": 0.19}, {"state": "the path's end", "is": "a minimum", "energy_eV": -2.29, "lengths_Å": {"Si109–O107": 1.66, "N126–Hf97": 2.45, "Si109–N126": 4.3, "O107–Hf97": 2.21}, "stiff_vibrations_per_cm": [3357], "bonded_neighbours_Å": {"Hf97": "O73 2.10, O76 2.10, O100 2.16, O94 2.19, O103 2.19, O107 2.21, N126 2.45", "O107": "Si109 1.66, Hf83 2.16, Hf97 2.21", "Si109": "O107 1.66, C114 1.86, C110 1.86, C118 1.88", "N126": "H136 1.03, Si123 1.76, Hf90 2.30, Hf97 2.45"}, "bader_charges_e": {"Hf97": 2.67, "O107": -1.51, "Si109": 2.91, "N126": -1.77, "sum over the atoms from the gas": 0.17}, "gap_eV": {"r²SCAN+rVV10": 4.43, "HSE06-D3(BJ)": 5.38}, "dipole_e_Å": 0.43, "other_bonds_since_the_reactants": "Hf90–N126 formed"}]}, "structures": {"about": "Positions in Å of the reacting groups and the atoms that hold them, with the vacuum along +z. The slab is periodic in its plane, so two bonded atoms may be printed a cell apart. The minima and saddles are r²SCAN+rVV10's.", "the path's start": "O73 0.37 9.97 12.32; O76 -2.39 10.94 12.66; Hf83 2.08 9.11 13.31; Hf90 -3.60 9.35 13.33; O94 0.69 12.47 13.69; Hf97 -0.53 10.80 13.98; O100 -1.69 8.91 14.14; O103 -1.70 12.77 14.36; O107 1.09 9.96 14.78; Si109 0.39 11.43 17.40; C110 1.34 9.97 18.07; H111 0.77 9.30 18.72; H112 1.74 9.39 17.23; H113 2.18 10.35 18.65; C114 1.66 12.50 16.55; H115 2.20 11.89 15.81; H116 2.38 12.81 17.32; H117 1.27 13.41 16.09; C118 -0.32 12.51 18.76; H119 0.50 12.95 19.35; H120 -0.98 11.97 19.44; H121 -0.88 13.34 18.33; C122 -3.61 9.40 16.30; Si123 -1.88 9.42 17.04; C124 -0.89 7.86 16.74; C125 -2.19 9.56 18.89; N126 -1.01 10.87 16.42; H127 -3.79 10.27 15.65; H128 -4.37 9.49 17.08; H129 -3.83 8.45 15.79; H130 -0.44 7.47 17.65; H131 -1.56 7.07 16.36; H132 -0.08 8.05 16.02; H133 -2.76 8.66 19.19; H134 -2.81 10.42 19.13; H135 -1.30 9.60 19.51; H136 -1.68 11.64 16.38", "the saddle": "O73 0.40 9.98 12.36; O76 -2.39 10.94 12.65; Hf83 2.09 9.10 13.30; Hf90 -3.61 9.34 13.33; O94 0.71 12.47 13.80; Hf97 -0.63 10.86 13.94; O100 -1.68 8.89 14.05; O103 -1.70 12.76 14.31; O107 1.12 10.01 14.87; Si109 1.10 10.67 16.56; C110 1.54 9.18 17.62; H111 0.72 8.73 18.19; H112 2.00 8.39 17.02; H113 2.29 9.51 18.35; C114 2.80 11.51 16.28; H115 3.47 10.93 15.65; H116 3.31 11.69 17.23; H117 2.68 12.52 15.85; C118 0.60 12.07 17.80; H119 1.44 12.36 18.44; H120 -0.25 11.82 18.44; H121 0.32 12.98 17.25; C122 -3.61 9.33 16.22; Si123 -1.83 9.30 16.85; C124 -1.08 7.60 16.56; C125 -1.99 9.60 18.69; N126 -0.89 10.61 16.13; H127 -3.82 10.24 15.63; H128 -4.34 9.38 17.04; H129 -3.89 8.41 15.67; H130 -0.76 7.11 17.49; H131 -1.83 6.93 16.13; H132 -0.18 7.67 15.94; H133 -2.60 8.81 19.14; H134 -2.50 10.55 18.89; H135 -1.04 9.63 19.22; H136 -1.27 11.47 16.52", "the path's end": "O73 0.40 10.04 12.37; O76 -2.33 10.95 12.60; Hf83 2.12 9.09 13.23; Hf90 -3.53 9.42 13.47; O94 0.73 12.48 13.85; Hf97 -0.72 10.85 13.95; O100 -1.49 8.82 13.98; O103 -1.68 12.79 14.27; O107 1.08 9.99 14.90; Si109 1.40 10.29 16.51; C110 0.97 8.75 17.47; H111 -0.05 8.42 17.30; H112 1.64 7.93 17.16; H113 1.11 8.89 18.55; C114 3.17 10.74 16.86; H115 3.84 9.89 16.72; H116 3.24 11.06 17.90; H117 3.53 11.57 16.24; C118 0.37 11.77 17.00; H119 0.32 11.86 18.09; H120 -0.67 11.76 16.66; H121 0.83 12.69 16.62; C122 -5.06 10.02 17.03; Si123 -3.22 9.70 16.80; C124 -2.94 7.86 16.67; C125 -2.39 10.36 18.34; N126 -2.73 10.51 15.32; H127 -5.30 11.08 16.84; H128 -5.40 9.79 18.05; H129 -5.65 9.41 16.34; H130 -3.22 7.37 17.61; H131 -3.56 7.38 15.90; H132 -1.89 7.62 16.48; H133 -2.89 9.94 19.22; H134 -2.48 11.45 18.40; H135 -1.33 10.10 18.40; H136 -3.12 11.45 15.48"}, "run_times": ["search for the step's paths with the learned potential PET-MAD and D3(BJ) (136 atoms): 6,146 s on 16 vCPUs (AMD EPYC).", "first guesses at the step's saddles with the learned potential PET-MAD and D3(BJ) (136 atoms): 662 s on 16 vCPUs (AMD EPYC).", "searches for saddles and their ends with a learned potential, and not DFT, 3 runs (136 atoms): 27 to 295 s each on one shared H100.", "turning groups about their bonds, with no energies: 3 s on 4 vCPUs (Intel Xeon).", "relaxations with a learned potential, and not DFT, 2 runs (136 atoms): 31 to 71 s each on one shared H100.", "checks of the proposed structures with the learned potential PET-MAD and D3(BJ), 2 runs (136 atoms): 23 to 1,196 s each on 8 vCPUs (AMD EPYC, Intel Xeon).", "r²SCAN+rVV10 relaxation in VASP, with the learned potential PET-MAD choosing the steps, 9 runs (108 to 136 atoms): 680 to 1,336 s each on 32 vCPUs (AMD EPYC, Intel Xeon).", "r²SCAN+rVV10 single point in VASP, after a rough start in RPBE, 12 runs (108 to 136 atoms): 351 to 833 s each on 32 vCPUs (AMD EPYC, Intel Xeon).", "r²SCAN+rVV10 relaxation of a molecule in VASP, with the learned potential PET-MAD choosing the steps (28 atoms): 1,233 s on 8 vCPUs (AMD EPYC).", "r²SCAN+rVV10 single point of a molecule in VASP, after a rough start in RPBE (28 atoms): 297 s on 8 vCPUs (AMD EPYC).", "r²SCAN+rVV10 search for saddles and their ends in VASP, with the learned potential PET-MAD choosing the steps (136 atoms): 14,396 s on 32 vCPUs (AMD EPYC).", "search for the lowest product with the learned potential PET-MAD and D3(BJ) (136 atoms): 1,154 s on 16 vCPUs (AMD EPYC).", "rev-vdW-DF2 single point of a molecule in VASP, after a rough start in RPBE (28 atoms): 93 s on 8 vCPUs (AMD EPYC).", "RPBE single point of a molecule in VASP, after a rough start in RPBE (28 atoms): 52 s on 8 vCPUs (AMD EPYC).", "HSE06-D3(BJ) single point of a molecule in VASP, after a rough start in RPBE (28 atoms): 110 s on 8 vCPUs (Intel Xeon).", "rev-vdW-DF2 single point in VASP, after a rough start in RPBE, 4 runs (108 to 136 atoms): 330 to 561 s each on 16 vCPUs (AMD EPYC).", "RPBE single point in VASP, after a rough start in RPBE, 4 runs (108 to 136 atoms): 283 to 426 s each on 16 vCPUs (AMD EPYC, Intel Xeon).", "HSE06-D3(BJ) single point in VASP, after a rough start in RPBE, 4 runs (108 to 136 atoms): 1,519 to 1,965 s each on 32 vCPUs (AMD EPYC, Intel Xeon).", "r²SCAN+rVV10 force constants by finite differences in VASP, 4 runs (108 to 136 atoms): 6,387 to 14,951 s each on 32 vCPUs (AMD EPYC, Intel Xeon).", "r²SCAN+rVV10 force constants by finite differences in VASP (28 atoms): 2,040 s on 8 vCPUs (AMD EPYC)."]}